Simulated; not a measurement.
{"formula": "CaCuMg14O16", "space_group": "Pmmm", "property": "lattice thermal conductivity", "of": {"temperature_K": 300}, "method": {"name": "the phonons' Boltzmann equation with three-phonon, four-phonon and isotope scattering but none by spins, and wave-like tunnelling between branches, on forces from r²SCAN", "program": "The DFT code, phono3py 4.13 and FourPhonon 1.3, with our own scripts for the force constants", "known_error": "In our test of r²SCAN near 300 K on 44 crystals that are bonded in three dimensions, it lay typically 13% above single crystals' measured values and 50% above polycrystals', and one in ten was off by a factor of 2. None of those was a metal or a magnet, or held hydrogen."}, "notes": ["Ca and Mg are ordered here on sites with like surroundings, over which a real sample may mix them at random. The conductivity is the ordered model's. Scattering by disorder is left out, so the disordered alloy's may be several times lower, above all where it mixes unlike masses.", "The conductivity is a mean over directions, for the perfect lattice as it is at 0 K, whether or not that survives to this temperature.", "The force constants were fitted to the forces in 22 randomly displaced supercells, with Born charges found by perturbation theory with PBEsol+U, on the crystal as relaxed in that, with a U of 7 eV on Cu.", "The forces are those of the antiferromagnetic state that was calculated, at 0 K. Heat that the spins carry is left out, and so is their scattering of phonons. That scattering would lower the lattice's part, above all where the spins are disordered. In our test at 300 K, MnF₂, MnO and MnTe, and NiO and Fe₂O₃ with a U, came out at 0.7 to 1.4 times their measured conductivities, but Cr₂O₃ at 3.4 times.", "The strongest bonds set the cubic forces' share, which says little of a loosely held atom.", "The carriers' medians are weighted by the heat that each mode carries, and that of the free path needn't be the product of the other two. These medians follow whichever modes still carry the heat, so more scattering can raise them.", "Branches are counted from the lowest at each wavevector.", "The phonons' mesh has 225 wavevectors, and a listed mode's share of the heat is that of all its equivalent wavevectors together. The modes nearest Γ also stand for the longer waves that the mesh misses, so their shares, and those of the lowest frequencies, depend on the mesh.", "Tunnelling between branches is in the conductivity, and is left out of the shares of the heat and of the medians.", "This cell is nearly made up of copies of a smaller one, whose branches it folds together, so tunnelling's share isn't settled. In our test, on structures that a learned potential relaxed and with its forces, practically pure MgO, Si and AlN in cells of 16 to 64 atoms got 11 to 25% less conductivity than in their own cells, and up to 22% of it counted as tunnelling, against under 1%.", "An element's sites are numbered in the order in which the structure lists them.", "The heat capacity and the diffusivity too are the vibrations' alone.", "Wavevectors q are in the reciprocal axes of the conventional cell.", "The remaining notes are on the crystal's structure and ground state.", "r²SCAN can choose the wrong magnetic order, or give one to a crystal that really has none."], "caution": "The crystal's structure or ground state is in some doubt; see the notes after the results.", "values": {"conductivity_W_per_m_K": 18, "conductivity_by_axis_W_per_m_K": {"a": 19, "b": 19, "c": 17}, "isotopically_pure_conductivity_W_per_m_K": 19, "conductivity_in_100_nm_grains_W_per_m_K": 8.2, "conductivity_by_axis_within_one_100_nm_grain_W_per_m_K": {"a": 8.8, "b": 8.8, "c": 7.0}, "frequency_below_which_heat_is_carried_in_100_nm_grains_cm-1": {"50%": 139, "90%": 358}, "percent_of_heat_by_the_lowest_three_branches_in_100_nm_grains": 51, "lattice_thermal_diffusivity_mm2_per_s": 5.6, "isochoric_heat_capacity_MJ_per_m3_K": 3.26, "heat_carriers": {"median_free_path_nm": 190, "median_speed_km_per_s": 5.7, "median_lifetime_ps": 35, "percent_of_heat_capacity_that_carries_half_the_heat": 0.16}, "frequency_below_which_heat_is_carried_cm-1": {"50%": 70, "90%": 246}, "percent_of_heat_by_frequency_cm-1": {"0 to 50": 30, "50 to 100": 29, "100 to 150": 21, "150 to 200": 6, "200 to 250": 4, "250 to 300": 3, "300 to 350": 2, "over 350": 4}, "percent_of_heat_by_branch": {"1": 24, "2": 44, "3": 10, "4": 4, "5": 2, "6": 2, "7 to 96": 15}, "modes_that_carry_the_most_heat": [{"branch": 1, "at": "q = (0, 1/5, 0)", "equivalent_wavevectors": 2, "frequency_cm-1": 48, "speed_km_per_s": 6.0, "lifetime_ps": 140, "percent_of_heat": 6.5}, {"branch": 2, "at": "q = (1/9, 0, 0)", "equivalent_wavevectors": 2, "frequency_cm-1": 53, "speed_km_per_s": 6.0, "lifetime_ps": 130, "percent_of_heat": 6.5}, {"branch": 1, "at": "q = (0, 0, 1/5)", "equivalent_wavevectors": 2, "frequency_cm-1": 45, "speed_km_per_s": 5.7, "lifetime_ps": 150, "percent_of_heat": 6.0}, {"branch": 2, "at": "q = (0, 0, 1/5)", "equivalent_wavevectors": 2, "frequency_cm-1": 46, "speed_km_per_s": 5.8, "lifetime_ps": 140, "percent_of_heat": 5.9}, {"branch": 2, "at": "q = (0, 1/5, 0)", "equivalent_wavevectors": 2, "frequency_cm-1": 50, "speed_km_per_s": 6.1, "lifetime_ps": 120, "percent_of_heat": 5.6}, {"branch": 1, "at": "q = (1/9, 0, 0)", "equivalent_wavevectors": 2, "frequency_cm-1": 50, "speed_km_per_s": 5.6, "lifetime_ps": 120, "percent_of_heat": 5.6}, {"branch": 2, "at": "q = (1/9, 0, 1/5)", "equivalent_wavevectors": 4, "frequency_cm-1": 70, "speed_km_per_s": 5.9, "lifetime_ps": 64, "percent_of_heat": 5.1}, {"branch": 2, "at": "q = (1/9, 1/5, 0)", "equivalent_wavevectors": 4, "frequency_cm-1": 70, "speed_km_per_s": 5.9, "lifetime_ps": 55, "percent_of_heat": 4.3}], "heat_capacity_weighted_anharmonic_linewidth_percent_of_frequency": 1.3, "cubic_forces_at_classical_thermal_displacements_percent_of_harmonic": 12, "four_phonon_percent_of_heat_carrying_phonons_scattering": 5, "tunnelling_percent_of_conductivity": null}, "structure": {"cell": {"a": 4.269, "b": 8.41, "c": 8.581}, "sites": [["Ca", "1a", 0, 0, 0], ["Cu", "1e", 0, 0.5, 0], ["Mg", "1c", 0, 0, 0.5], ["Mg", "1g", 0, 0.5, 0.5], ["Mg", "2o", 0.5, 0.2577, 0], ["Mg", "2p", 0.5, 0.251, 0.5], ["Mg", "2s", 0.5, 0, 0.2563], ["Mg", "2t", 0.5, 0.5, 0.2515], ["Mg", "4u", 0, 0.2552, 0.2553], ["O", "1b", 0.5, 0, 0], ["O", "1d", 0.5, 0, 0.5], ["O", "1f", 0.5, 0.5, 0], ["O", "1h", 0.5, 0.5, 0.5], ["O", "2m", 0, 0.2682, 0], ["O", "2n", 0, 0.2501, 0.5], ["O", "2q", 0, 0, 0.2625], ["O", "2r", 0, 0.5, 0.2631], ["O", "4v", 0.5, 0.2501, 0.249]], "relaxed_in": "r²SCAN", "starting_structure": "a calculated one from the Materials Project"}, "ground_state": {"method": "r²SCAN", "program": "dft", "energy_above_hull_meV_per_atom": 48, "magnetic_order": "antiferromagnetic"}, "notes_on_the_results": {"notes": ["The conductivity would be 6% higher without four-phonon scattering, and unchanged in the relaxation-time approximation.", "Our own correction for the longest sound waves, which phono3py's mesh samples poorly, gives 21% of the conductivity.", "The grains' walls are taken to scatter every phonon. The conductivity in grains includes 1.3 W/(m K) of tunnelling, which was calculated again with the walls' scattering added to the modes' widths. The values by axis within one grain include tunnelling.", "Tunnelling isn't calculated again for the mean values without four-phonon scattering and with one isotope of each element, but is held at 1.3 W/(m K).", "By the fitted force constants, the lowest optical mode at Γ is 162 cm⁻¹, moving the atoms mostly along a, with 67% of its kinetic energy on Cu, 19% on Mg and 14% on O; and the lowest mode of the waves that double the cell, at q = (1/2, 1/2, 0), is 94 cm⁻¹, with 81% of its kinetic energy on O (53% on O3 and 18% on O8) and 15% on Mg. A mode can be low because its atoms are heavy, so these shares needn't show which atom is held most loosely.", "A separate calculation of its harmonic spectrum, by frozen waves, found no imaginary mode at its own wavevectors.", "The remaining notes are on the crystal's structure and ground state.", "Learned potentials relaxed some other structures of this formula and put them higher, and DFT didn't calculate them, so one may still be lower.", "Without a U, the gap in r²SCAN of a compound with moments on an open d shell can be several times too narrow."]}, "run_times": {"this_property": ["Drawing of randomly displaced supercells: 7 s on 4 vCPUs (AMD EPYC).", "r²SCAN single point, 26 runs (spin-polarised): from 54 s (192 atoms, 4 k-points) to 11 min (320 atoms, 9 k-points) on 16 vCPUs (AMD EPYC), summing to 92 min.", "PBEsol+U single point, 3 runs (64 atoms, spin-polarised): from 18 s (3×3×3 k-mesh) to 31 s (81 k-points) on 16 vCPUs (AMD EPYC), summing to 69 s.", "PBEsol+U search for the lowest filling of the orbitals (64 atoms, 9 k-points, spin-polarised, light settings): 64 s on 4 vCPUs (Intel Xeon).", "PBEsol+U relaxation (64 atoms, 3×3×3 k-mesh, spin-polarised, 5 steps): 25 s on 16 vCPUs (AMD EPYC).", "PBEsol+U single point with band energies, 2 runs (64 atoms, 81 k-points, spin-polarised): 41 s (bands at 11 k-points) and 64 s (bands at 34 k-points) on 16 vCPUs (AMD EPYC).", "PBEsol+U DFPT permittivity and Born charges with their ground state (64 atoms, 32 k-points, further k-points of its own for the field's response, spin-polarised): 2.6 min on 16 vCPUs (AMD EPYC).", "phono3py and FourPhonon, phonon Boltzmann transport with three-phonon scattering and randomly sampled four-phonon processes, after a fit of force constants to given forces (32 atoms, 225 three-phonon q-points): 6.8 min on 16 vCPUs (AMD EPYC).", "Together these used 28 vCPU-hours."]}}